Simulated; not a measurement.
{"formula": "InPO4·H2O", "space_group": "P-1", "property": "band gap under pressure", "method": {"name": "r²SCAN, from cells of slightly less and more volume with the shape and atoms relaxed, at 0 K", "program": "dft", "known_error": "In our tests of r²SCAN on nine mostly stiff crystals without moments, the gap's dE/d ln V was on average 1.0 eV from the measured one and its dE/dP 7 meV per GPa, though a soft crystal's error per GPa can be many times that."}, "notes": ["The remaining notes are on the crystal's structure and ground state.", "The gap in r²SCAN is typically 20 to 30% too narrow, by our tests."], "caution": "Some of these results are doubtful; see the notes after them.", "values": {"gap_slope_with_pressure_meV_per_GPa": null, "gap_slope_with_log_volume_eV": null, "least_direct_gap_slope_with_log_volume_eV": null, "hydrostatic_bulk_modulus_GPa": 60.6}, "structure": {"cell": {"a": 5.453, "b": 5.531, "c": 6.563, "alpha": 97.44, "beta": 94.6, "gamma": 107.34}, "sites": [["In", "2i", 0.1404, 0.232, 0.2204], ["H", "2i", 0.4072, 0.8532, 0.2537], ["H", "2i", 0.4161, 0.8735, 0.7868], ["P", "2i", 0.2316, 0.3762, 0.7447], ["O", "2i", 0.0839, 0.271, 0.5307], ["O", "2i", 0.1392, 0.1604, 0.8816], ["O", "2i", 0.1714, 0.618, 0.8413], ["O", "2i", 0.4232, 0.0365, 0.2651], ["O", "2i", 0.4733, 0.5645, 0.2507]], "relaxed_in": "r²SCAN", "starting_structure": "a measured one from the Crystallography Open Database"}, "ground_state": {"method": "r²SCAN", "program": "dft", "energy_above_hull_meV_per_atom": 0, "band_gap_eV": 4.34, "magnetic_order": "none"}, "notes_on_the_results": {"notes": ["With 2% less and more volume (steps of 0.02 in ln V), and the shape and atoms relaxed, the pressure changes by +1.20 and −1.22 GPa, which is a bulk modulus of 60.6 GPa. Each 1% of volume changes a by 0.47%, b by 0.14% and c by 0.33%, and the angles too.", "The r²SCAN gap changes by +46 meV when squeezed and by −67 meV when stretched. Those make no single slope. The squeezed side alone gives a dE/d ln V of −2.32 eV and the stretched side −3.33, and neither counts as a result.", "The least direct gap changes by +44 meV when squeezed and by −54 meV when stretched. Those make no single slope. The squeezed side alone gives a dE/d ln V of −2.18 eV and the stretched side −2.70, and neither counts as a result."]}, "run_times": {"this_property": ["r²SCAN relaxation in a fixed cell, 9 runs (18 atoms, 216 k-points): from 13 s (2 steps) to 33 s (7 steps) on 16 vCPUs (AMD EPYC), summing to 3.8 min.", "r²SCAN single point with band energies, 3 runs (18 atoms, bands at 107 k-points): from 8 s (60 k-points) to 10 s (48 k-points) on 16 vCPUs (AMD EPYC), summing to 28 s.", "Together these used 69 vCPU-minutes."]}}